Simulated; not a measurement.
{"formula": "HfZr2Ir2PdAl3", "space_group": "Amm2", "property": "plasma frequency and Fermi velocity", "method": {"name": "r²SCAN", "program": "The DFT code and BoltzTraP2 26.3.1", "known_error": "In our tests on 28 metals, its plasma frequencies missed the measured ones by 13% in the median and were mostly too high, most of all in the magnets Fe and FeSn, at 1.7 and 2.6 times the measured."}, "notes": ["BoltzTraP2 interpolated the bands from 228 irreducible k-points. The sums over the Fermi surface are at 300 K, without spin–orbit coupling. The plasma frequency is Drude's, unscreened. All electrons are taken to have one mean free path λ, which isn't calculated. Correlations that make electrons heavier are left out."], "values": {"plasma_frequency_eV": 3.76, "rms_fermi_velocity_1e5_m_per_s": 4.79, "resistivity_times_mean_free_path_1e-16_ohm_m2": 18.4, "lowest_plasma_frequency_eV": 1.87, "highest_plasma_frequency_eV": 5.94, "resistivity_times_mean_free_path_along_best_axis_1e-16_ohm_m2": 7.95, "resistivity_times_mean_free_path_along_worst_axis_1e-16_ohm_m2": 55.3}, "structure": {"cell": {"a": 3.458, "b": 12.462, "c": 7.223}, "sites": [["Hf", "2a", 0, 0, 0], ["Zr", "4d", 0, 0.2036, 0.3889], ["Ir", "4e", 0.5, 0.1655, 0.0921], ["Pd", "2a", 0, 0, 0.5944], ["Al", "2b", 0.5, 0, 0.3318], ["Al", "4e", 0.5, 0.1301, 0.7241]], "relaxed_in": "r²SCAN", "starting_structure": "a calculated one from the Open Quantum Materials Database"}, "ground_state": {"method": "r²SCAN", "program": "dft", "energy_above_hull_meV_per_atom": 12, "magnetic_order": "none"}, "notes_on_the_results": {"notes": ["The plasma frequency is 5.94 eV along a, 1.89 along c and 1.87 along b, with a root mean square of 3.76. On their own k-mesh, these sums have 0.41 states per eV and atom at the Fermi level.", "The resistivity times λ is 7.95 × 10⁻¹⁶ Ω m² along a, 53.4 along c and 55.3 along b, with a harmonic mean of 18.4."]}, "run_times": {"this_property": ["r²SCAN single point with band energies (9 atoms, 288 k-points, bands at 92 k-points): 27 s on 4 vCPUs (AMD EPYC).", "r²SCAN single point with band energies, 2 runs (9 atoms, 288 k-points): 18 s (bands at 228 k-points) and 28 s (bands at 320 k-points) on 16 vCPUs (AMD EPYC).", "BoltzTraP2, band interpolation and Boltzmann transport, 2 runs (9 atoms): 4 s (5 bands, 92 irreducible k-points) and 5 s (6 bands, 228 irreducible k-points) on 4 vCPUs (Intel Xeon).", "Together these used 15 vCPU-minutes."]}}